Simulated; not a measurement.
{"formula": "Fe2Zn", "space_group": "P-3m1", "property": "orbital make-up of the electronic states", "method": {"name": "r²SCAN, with Löwdin's projections of the states", "program": "our DFT code", "known_error": "In our tests on 61 crystals, our DFT code and VASP agreed within 0.05 eV on a centre and 1 point on a share nine times in ten, but another choice of orbitals often changes a share by 10 to 60% of itself, and typically moves a centre by 0.1 eV, or by 0.3 for an early metal's d and 0.7 for a metal's p."}, "notes": ["Our DFT code projects the states on free atoms' orbitals, made orthogonal by Löwdin's method, and our own script averages over energy, so counts and shares are approximate.", "A shell's centre is the mean energy of the middle 80% of its filled states, over all its element's atoms, and its marks are the means around their 10% and 90% points. Its count includes its share of the bonds, so a formally empty shell has one too.", "In our tests against measurement (in arXiv:1505.05245 and arXiv:2007.11150), r²SCAN put the d states of Zn and Cd 1.6 to 3.2 eV too high.", "Energies are from the Fermi level, and states are counted down to −12 eV, or −17 for Zn 3d. A shell may have gaps between its marks, so its centre is a mean and needn't be a level. Weight in a distant band can pull a mark far out, and the centre too.", "Densities of states are of both spins, and are converged to about 5%, except beside narrow peaks and in dips. Those at the Fermi level are averaged over about 0.1 eV, so beside a steep edge they take in its tail.", "The rest of the states lies in shells that aren't named, such as most elements' outer s, or in no orbital, as between the atoms. Most metals' empty p shells aren't projected on, so their neighbours' counts and shares take in part of that weight.", "The remaining notes are on the crystal's structure and ground state.", "r²SCAN puts the magnetic metals Cr, Fe and Co too low in energy beside many of their compounds, so one that has been made can seem unstable, most of all where that element is among its competing phases.", "r²SCAN can give a metal moments that are too large, or that the real one lacks, and can choose the wrong order."], "structure": {"cell": {"a": 4.097, "c": 2.491}, "sites": [["Fe", "2d", "1/3", "2/3", 0.3612], ["Zn", "1a", 0, 0, 0]], "relaxed_in": "r²SCAN", "starting_structure": "a calculated one from the Alexandria database"}, "values": {"filled_shells": {"Fe 3d": {"electrons_per_atom": 6.9, "centre_eV": -2.09, "lower_mark_eV": -4.0, "upper_mark_eV": -0.6}, "Zn 3d": {"electrons_per_atom": 9.9, "centre_eV": -7.3, "lower_mark_eV": -7.7, "upper_mark_eV": -6.7}}, "states_at_the_fermi_level_per_eV_per_atom": 0.53, "mean_states_per_eV_per_atom_in_ranges_from_the_fermi_level": {"−1.5 to 0 eV": 1.29, "−0.3 to 0 eV": 0.75, "0 to 0.3 eV": 0.44, "0 to 1.5 eV": 0.37}, "shares_at_the_fermi_level_percent": {"Fe 3d": 74, "Zn 3d": 1, "the rest": 25}, "states_at_the_fermi_level_per_eV_per_atom_of_its_element": {"Fe 3d": 0.59, "Zn 3d": 0.018}}, "ground_state": {"method": "r²SCAN", "program": "our DFT code", "energy_above_hull_meV_per_atom": 46, "magnetic_order": "ferromagnetic"}, "notes_on_the_results": {"notes": ["Within 1.5 eV of the Fermi level the density of states, per eV and atom and averaged over about 0.1 eV, is highest (2.04) at the lower end of that range. Within 1.5 eV of the Fermi level it is lowest (0.21) at +0.60 eV."]}, "run_times": {"this_property": ["Our DFT code, r²SCAN single point with density of states (3 atoms, 1,400 k-points, 9,386-point k-mesh for the density of states, spin-polarised): 43 s on 4 vCPUs (AMD EPYC)."]}}